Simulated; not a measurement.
{"material": "amorphous SiO₂/largely crystalline HfO₂ with an oxide layer of 75% Dy and 25% Lu", "family": "dipole layers between amorphous silica and largely crystalline hafnia", "design": {"dopant": "Dy", "codopant": "Lu", "share": 25}, "added_cations_1e14_per_cm2": {"Dy": 5.44, "Lu": 1.81}, "method": "Learned potentials made this structure. NEP89 quenched the two films, and PET-MAD relaxed them, and then, with every mass set to 25 u, melted the middle of the stack at 5000 K, held it at 3200 K for 4.5 ps, cooled it to 1400 K in 9 ps and then to 100 K, and relaxed it. r²SCAN in our DFT code at 500 eV (PAW, Γ point, dipole correction) then relaxed it for up to 12 steps, towards 0.12 eV/Å. Atoms tagged 0 stayed where the potentials put them, and those tagged 2 moved as one body. The undoped stacks' and crystalline oxides' values were calculated beforehand in our DFT code, with the same PAW files. A threshold shift is the vacuum step of a blank, which is the same stack with a layer of HfO₂, less this stack's. The learned potential is poor for open 4f shells, so it melted Y in place of Dy, and only the DFT relaxation tells the two apart. There Dy is trivalent, with its 4f electrons held in the core, so their levels are left out of the gap.", "check_against_measurements": "This method missed its check: for six elements, differences between mean shifts were 0.32 V off, where 0.25 was allowed and predicting no change gives 0.44. That supports a large change's direction, and not its size. The other quantities are unchecked. Measured with Dy alone, in other stacks: about −0.25 V from a 1 nm cap, of which an unknown share reached the interface (Van Elshocht et al., Journal of Vacuum Science and Technology B 27, 209, 2009). No measured shift was compared for Lu.", "limits": "There is no silicon channel, gate metal or fixed charge, and the layer was put at the interface by hand. The potentials have no explicit long-range electrostatics. PET-MAD's energies favour large dipoles more than r²SCAN's do, so it probably exaggerates differences between layers. The slab's free faces can set its gap. The melt's height is fixed by an assumed volume for each oxide, which the added thickness mostly repeats.", "note": "This is one small glass. Its step scatters from glass to glass by 0.6 to 1.2 V, depending on the layer, so only the mean of many is a prediction. A state's shares are as our DFT code divides it among the atoms, and another division would give other shares.", "caution": "Some of these results are doubtful; see the notes after them.", "zero_of_the_shifts": "The blank only adds HfO₂ to HfO₂, which should shift nothing, yet its vacuum step lies 0.26 ± 0.05 V from that of the stack with no layer, for an unknown cause. So the zero of these shifts is unsure by about that much, and those from the blank were mostly more negative than the measured ones.", "threshold_shift_of_all_cells_V": {"mean": -0.38, "standard_error": 0.07, "cells": 128, "mean_from_the_stack_with_no_layer": -0.116}, "r2SCAN": {"vacuum_step_hafnia_less_silica_eV": 0.015, "slab_gap_eV": 3.477, "highest_filled_state_shares": {"O": 0.96, "Si": 0.0, "Hf": 0.04, "Dy": 0.0, "Lu": 0.0}, "lowest_empty_state_shares": {"O": 0.59, "Si": 0.05, "Hf": 0.12, "Dy": 0.19, "Lu": 0.05}, "threshold_shift_V": -0.966, "largest_force_left_eV_per_angstrom": 0.037, "dopants": {"Dy": {"effective_coordination_number": 5.8, "oxygen_bond_angstrom": 2.302, "share_of_its_oxygens_on_Si": 0.58, "share_of_its_oxygens_on_Hf": 0.61}, "Lu": {"effective_coordination_number": 5.88, "oxygen_bond_angstrom": 2.249, "share_of_its_oxygens_on_Si": 0.38, "share_of_its_oxygens_on_Hf": 0.69}}, "Si_O_Si_bridges": 41, "oxygens_on_one_Si": 15, "O_O_bonds": 0}, "structure_from_the_learned_potentials": {"cell_angstrom": [10.5, 10.5, 29.0], "elements": "O O O O Si O O Si O O O Si O O Si O O Si O O O O O O O O O O Si O Si O Si O O Si O Si O O O O Si O Si O O Si O O Si Si Si O O Si O O O O O Si Si O Si Si O Si Si Si O O O O O O O O O O Hf Hf Hf Hf Hf O Hf O O Hf Hf O O O O O O O O Hf O O O Hf Hf O Hf O O Hf Hf O Hf O O Hf O O O O O O Hf O O Hf Hf Hf O O Hf Hf Hf O Hf O O O O O O O O O Dy O O Dy Lu O O O Dy O O O O O Dy O O Lu Dy Dy", "tags": "01000010101100001000110010110110011101110110101010101000111111100011011021212121222121112212122222112212122111122221211112211211211122221111122111111111111111111111", "positions_angstrom": [[1.927, 1.31, 7.714], [7.245, 2.08, 12.978], [3.949, 4.829, 5.942], [0.362, 1.265, 5.593], [1.901, 1.433, 6.081], [4.692, 8.739, 5.458], [6.399, 7.174, 11.951], [2.369, 4.428, 6.072], [1.294, 1.318, 12.318], [0.579, 6.617, 7.516], [1.438, 3.934, 12.21], [5.128, 7.083, 12.958], [9.398, 4.539, 7.293], [5.057, 4.369, 8.143], [8.849, 8.543, 6.138], [2.846, 0.21, 5.566], [0.837, 6.606, 11.883], [0.757, 1.27, 8.83], [10.086, 7.746, 5.417], [2.122, 8.178, 5.937], [9.346, 1.306, 14.46], [8.559, 5.857, 11.834], [7.41, 8.107, 5.505], [7.438, 3.297, 8.519], [5.193, 2.58, 10.094], [5.612, 6.641, 6.752], [4.634, 8.108, 9.786], [2.193, 7.071, 9.781], [5.364, 5.053, 6.712], [10.18, 5.936, 15.739], [6.381, 0.703, 13.14], [6.166, 9.104, 7.576], [8.04, 3.655, 7.042], [8.617, 3.907, 14.272], [0.207, 5.268, 9.637], [8.593, 8.111, 9.285], [9.86, 1.13, 8.025], [1.702, 10.462, 11.299], [5.447, 0.797, 14.48], [0.664, 2.501, 9.953], [2.357, 2.89, 5.519], [8.066, 9.304, 10.2], [7.249, 6.096, 10.958], [6.804, 4.389, 6.231], [0.685, 2.652, 11.58], [1.598, 4.3, 7.528], [3.118, 0.893, 10.777], [5.981, 8.136, 6.269], [9.67, 2.862, 12.223], [1.528, 5.65, 5.318], [4.689, 1.075, 10.518], [9.491, 1.085, 6.438], [6.037, 3.736, 9.307], [8.904, 10.156, 5.986], [3.611, 9.394, 7.764], [0.962, 7.053, 5.999], [5.451, 0.565, 11.857], [10.045, 7.795, 10.012], [7.612, 6.816, 9.546], [0.953, 10.494, 9.832], [6.349, 4.806, 10.521], [8.718, 2.464, 13.514], [3.323, 7.792, 10.668], [8.875, 8.168, 7.712], [4.966, 9.235, 8.655], [0.256, 5.11, 8.031], [3.802, 6.819, 11.94], [9.164, 7.183, 15.443], [3.306, 9.262, 6.165], [0.68, 6.689, 10.292], [5.254, 0.142, 9.345], [8.444, 2.309, 6.218], [2.726, 6.565, 23.62], [3.668, 9.216, 17.112], [2.722, 1.316, 23.623], [9.303, 2.678, 19.656], [6.224, 9.006, 23.679], [6.184, 5.156, 19.935], [4.471, 1.356, 21.669], [4.871, 0.946, 17.811], [9.725, 5.194, 22.149], [4.475, 2.609, 23.253], [0.976, 7.858, 23.251], [10.458, 2.875, 17.943], [7.973, 7.858, 23.25], [0.428, 9.581, 12.197], [4.43, 5.505, 18.842], [9.64, 10.284, 19.893], [7.974, 1.358, 21.668], [0.975, 2.608, 23.251], [2.59, 0.362, 17.905], [2.725, 9.006, 23.682], [1.597, 1.995, 18.409], [0.976, 4.08, 21.863], [0.97, 1.357, 21.667], [2.725, 3.757, 23.68], [9.723, 6.562, 23.621], [7.972, 6.608, 21.666], [2.765, 5.611, 19.947], [4.12, 9.939, 15.258], [6.223, 6.565, 23.621], [9.725, 3.754, 23.674], [0.876, 4.798, 18.04], [2.727, 10.444, 22.154], [7.949, 4.232, 19.588], [6.224, 1.316, 23.623], [6.224, 5.194, 22.15], [9.624, 5.358, 20.053], [3.316, 5.888, 17.075], [0.847, 6.194, 19.51], [4.797, 1.795, 19.667], [7.974, 9.331, 21.863], [6.224, 10.445, 22.153], [9.725, 9.002, 23.674], [6.225, 3.756, 23.677], [8.079, 0.994, 19.456], [4.472, 6.606, 21.664], [6.14, 0.085, 19.983], [3.196, 3.852, 15.178], [7.619, 9.886, 18.069], [4.231, 3.453, 18.582], [4.474, 4.079, 21.863], [4.474, 7.856, 23.251], [9.155, 1.206, 17.502], [0.663, 3.148, 15.963], [7.975, 2.609, 23.251], [1.696, 4.995, 16.145], [9.865, 9.449, 18.025], [4.474, 9.329, 21.864], [3.275, 0.225, 19.764], [7.603, 4.355, 16.034], [5.573, 9.376, 18.225], [9.726, 10.444, 22.151], [0.978, 9.33, 21.864], [2.725, 5.194, 22.15], [7.974, 4.081, 21.862], [5.986, 9.24, 16.208], [7.652, 6.491, 15.503], [9.69, 7.583, 13.896], [9.154, 8.581, 16.271], [5.367, 7.38, 18.293], [9.725, 1.312, 23.623], [0.974, 6.605, 21.666], [0.872, 10.255, 16.975], [3.209, 4.746, 13.26], [3.11, 1.158, 15.994], [5.801, 4.865, 16.765], [10.12, 5.288, 13.203], [4.679, 2.836, 16.493], [6.698, 2.568, 19.444], [1.84, 6.024, 14.295], [0.361, 7.869, 18.657], [7.644, 0.354, 15.913], [2.299, 9.719, 14.422], [2.674, 9.033, 11.512], [5.12, 5.76, 13.885], [8.608, 4.252, 17.677], [7.451, 10.021, 13.442], [5.347, 6.904, 16.042], [4.75, 8.259, 14.014], [6.823, 2.498, 16.034], [1.457, 8.095, 13.374], [1.064, 1.065, 15.021], [8.855, 8.908, 12.161]]}, "structure_after_r2SCAN": {"cell_angstrom": [10.5, 10.5, 29.0], "elements": "O O O O Si O O Si O O O Si O O Si O O Si O O O O O O O O O O Si O Si O Si O O Si O Si O O O O Si O Si O O Si O O Si Si Si O O Si O O O O O Si Si O Si Si O Si Si Si O O O O O O O O O O Hf Hf Hf Hf Hf O Hf O O Hf Hf O O O O O O O O Hf O O O Hf Hf O Hf O O Hf Hf O Hf O O Hf O O O O O O Hf O O Hf Hf Hf O O Hf Hf Hf O Hf O O O O O O O O O Dy O O Dy Lu O O O Dy O O O O O Dy O O Lu Dy Dy", "tags": "01000010101100001000110010110110011101110110101010101000111111100011011021212121222121112212122222112212122111122221211112211211211122221111122111111111111111111111", "positions_angstrom": [[1.927, 1.31, 7.714], [7.408, 2.084, 12.8], [3.949, 4.829, 5.942], [0.362, 1.265, 5.593], [1.901, 1.433, 6.081], [4.692, 8.739, 5.458], [6.551, 7.182, 11.83], [2.369, 4.428, 6.072], [1.387, 1.326, 12.274], [0.579, 6.617, 7.516], [1.604, 3.94, 12.092], [5.275, 7.068, 12.813], [9.398, 4.539, 7.293], [5.057, 4.369, 8.143], [8.849, 8.543, 6.138], [2.846, 0.21, 5.566], [0.987, 6.621, 11.792], [0.757, 1.27, 8.83], [10.086, 7.746, 5.417], [2.122, 8.178, 5.937], [9.519, 1.28, 14.276], [8.684, 5.774, 11.78], [7.41, 8.107, 5.505], [7.438, 3.297, 8.519], [5.192, 2.592, 10.08], [5.612, 6.641, 6.752], [4.706, 8.063, 9.728], [2.269, 7.046, 9.661], [5.364, 5.053, 6.712], [10.398, 5.878, 15.537], [6.526, 0.736, 13.038], [6.166, 9.104, 7.576], [8.04, 3.655, 7.042], [8.791, 3.89, 14.134], [0.233, 5.271, 9.627], [8.643, 8.074, 9.28], [9.86, 1.13, 8.025], [1.765, 10.443, 11.27], [5.644, 0.879, 14.404], [0.754, 2.527, 9.887], [2.357, 2.89, 5.519], [8.089, 9.246, 10.189], [7.38, 6.04, 10.916], [6.804, 4.389, 6.231], [0.826, 2.663, 11.509], [1.598, 4.3, 7.528], [3.162, 0.88, 10.745], [5.981, 8.136, 6.269], [9.812, 2.897, 12.096], [1.528, 5.65, 5.318], [4.727, 1.077, 10.494], [9.491, 1.085, 6.438], [6.049, 3.74, 9.303], [8.904, 10.156, 5.986], [3.611, 9.394, 7.764], [0.962, 7.053, 5.999], [5.496, 0.595, 11.832], [10.125, 7.817, 9.978], [7.748, 6.72, 9.486], [0.967, 10.499, 9.824], [6.392, 4.796, 10.512], [8.874, 2.457, 13.374], [3.384, 7.745, 10.588], [8.875, 8.168, 7.712], [4.966, 9.235, 8.655], [0.256, 5.11, 8.031], [3.922, 6.785, 11.834], [9.374, 7.126, 15.279], [3.306, 9.262, 6.165], [0.76, 6.7, 10.221], [5.282, 0.14, 9.327], [8.444, 2.309, 6.218], [3.095, 6.515, 23.363], [3.922, 9.142, 16.906], [3.091, 1.266, 23.366], [9.638, 2.63, 19.418], [6.593, 8.956, 23.421], [6.53, 5.11, 19.674], [4.84, 1.306, 21.411], [5.178, 0.866, 17.568], [10.094, 5.144, 21.891], [4.844, 2.559, 22.995], [1.344, 7.808, 22.993], [10.758, 2.835, 17.706], [8.342, 7.808, 22.993], [0.551, 9.585, 12.196], [4.783, 5.432, 18.599], [9.975, 10.236, 19.65], [8.342, 1.308, 21.41], [1.344, 2.558, 22.994], [2.846, 0.296, 17.717], [3.094, 8.956, 23.425], [1.885, 1.946, 18.181], [1.345, 4.029, 21.605], [1.339, 1.307, 21.409], [3.094, 3.707, 23.423], [10.092, 6.512, 23.363], [8.341, 6.558, 21.408], [3.117, 5.537, 19.691], [4.349, 9.925, 15.101], [6.592, 6.515, 23.363], [10.094, 3.704, 23.416], [1.192, 4.733, 17.811], [3.096, 10.394, 21.896], [8.299, 4.19, 19.376], [6.593, 1.266, 23.366], [6.593, 5.144, 21.892], [9.989, 5.306, 19.8], [3.587, 5.886, 16.844], [1.205, 6.147, 19.273], [5.141, 1.745, 19.424], [8.343, 9.281, 21.605], [6.593, 10.395, 21.895], [10.094, 8.952, 23.416], [6.594, 3.706, 23.42], [8.42, 0.956, 19.222], [4.841, 6.556, 21.406], [6.481, 0.043, 19.741], [3.469, 3.795, 14.979], [7.928, 9.836, 17.849], [4.543, 3.376, 18.336], [4.843, 4.029, 21.606], [4.843, 7.806, 22.993], [9.467, 1.159, 17.261], [0.931, 3.1, 15.713], [8.344, 2.559, 22.994], [1.996, 4.947, 15.942], [10.152, 9.374, 17.807], [4.843, 9.279, 21.606], [3.62, 0.152, 19.54], [7.828, 4.36, 15.887], [5.88, 9.332, 18.026], [10.095, 10.394, 21.893], [1.347, 9.28, 21.607], [3.094, 5.144, 21.893], [8.343, 4.031, 21.604], [6.243, 9.209, 16.007], [7.858, 6.47, 15.34], [9.873, 7.533, 13.737], [9.416, 8.522, 16.082], [5.656, 7.337, 18.069], [10.094, 1.262, 23.366], [1.342, 6.555, 21.409], [1.146, 10.182, 16.757], [3.447, 4.676, 13.076], [3.33, 1.121, 15.83], [6.018, 4.845, 16.594], [10.32, 5.241, 13.104], [4.96, 2.738, 16.257], [7.032, 2.523, 19.206], [2.085, 5.974, 14.116], [0.703, 7.82, 18.421], [7.882, 0.354, 15.752], [2.551, 9.715, 14.217], [2.743, 9.001, 11.397], [5.31, 5.742, 13.726], [8.915, 4.227, 17.462], [7.57, 10.034, 13.324], [5.541, 6.901, 15.852], [4.936, 8.253, 13.853], [7.114, 2.484, 15.877], [1.626, 8.051, 13.314], [1.268, 1.019, 14.848], [8.984, 8.902, 12.114]]}, "notes_on_the_results": {"known_limit": "Where our DFT code holds a lanthanide's 4f shell in the core, it uses pslibrary's PAW files with an added f projector. That projector was set by agreement with VASP, so a repeat in VASP isn't wholly independent. "}, "run_times": ["melt and quench of 2 cells with the learned potential PET-MAD, 64 runs (164 atoms): 1,991 to 6,834 s each on 4 vCPUs (AMD EPYC, Intel Xeon).", "r²SCAN relaxation in our DFT code, 128 runs (164 atoms): 151 to 884 s each on 16 vCPUs (AMD EPYC, Intel Xeon).", "HSE06 single point in our DFT code, 4 runs (164 atoms): 485 to 964 s each on 16 vCPUs (AMD EPYC, Intel Xeon)."]}